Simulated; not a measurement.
{"formula": "Hf2ZrTaN4", "space_group": "P2/m", "property": "plasma frequency and Fermi velocity", "method": {"name": "r²SCAN", "program": "The DFT code and BoltzTraP2 26.3.1", "known_error": "In our tests on 28 metals, its plasma frequencies missed the measured ones by 13% in the median and were mostly too high, most of all in the magnets Fe and FeSn, at 1.7 and 2.6 times the measured."}, "notes": ["BoltzTraP2 interpolated the bands from 4222 irreducible k-points. The sums over the Fermi surface are at 300 K, without spin–orbit coupling. The plasma frequency is Drude's, unscreened. All electrons are taken to have one mean free path λ, which isn't calculated. Correlations that make electrons heavier are left out."], "structure": {"cell": {"a": 5.507, "b": 3.182, "c": 5.536, "beta": 109.42}, "sites": [["Hf", "1a", 0, 0, 0], ["Hf", "1e", 0.5, 0.5, 0], ["Zr", "1f", 0, 0.5, 0.5], ["Ta", "1g", 0.5, 0, 0.5], ["N", "2m", 0.2563, 0, 0.7581], ["N", "2n", 0.2528, 0.5, 0.2459]], "relaxed_in": "r²SCAN", "starting_structure": "a calculated one from the Alexandria database"}, "values": {"plasma_frequency_eV": 7.71, "rms_fermi_velocity_1e5_m_per_s": 8.78, "resistivity_times_mean_free_path_1e-16_ohm_m2": 7.56, "lowest_plasma_frequency_eV": 6.72, "highest_plasma_frequency_eV": 8.46, "resistivity_times_mean_free_path_along_best_axis_1e-16_ohm_m2": 6.47, "resistivity_times_mean_free_path_along_worst_axis_1e-16_ohm_m2": 9.57}, "ground_state": {"method": "r²SCAN", "program": "dft", "energy_above_hull_meV_per_atom": 128, "magnetic_order": "none"}, "notes_on_the_results": {"notes": ["The plasma frequency is 8.46 eV along b, 7.86 at 7° from a and 6.72 at 7° from the normal to the ab plane, with a root mean square of 7.71. On their own k-mesh, these sums have 0.34 states per eV and atom at the Fermi level.", "The resistivity times λ is 6.47 × 10⁻¹⁶ Ω m² along b, 7.25 at 9° from a and 9.57 at 9° from the normal to the ab plane, with a harmonic mean of 7.56."]}, "run_times": {"this_property": ["r²SCAN single point with band energies, 8 runs (8 atoms, 432 k-points): from 7 s (bands at 320 k-points) to 16 s (bands at 1,616 k-points) on 16 vCPUs, summing to 89 s.", "BoltzTraP2, band interpolation and Boltzmann transport, 3 runs (8 atoms, 5 bands): from 11 s (234 irreducible k-points) to 25 s (1,616 irreducible k-points) on 4 vCPUs (AMD EPYC), summing to 47 s.", "BoltzTraP2, band interpolation and Boltzmann transport (8 atoms, 5 bands, 4,222 irreducible k-points): 55 s on 32 vCPUs (AMD EPYC).", "Together these used 56 vCPU-minutes."]}}